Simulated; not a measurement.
{"material": "Zr₃In on GaN(10-10)", "family": "contacts to nitride semiconductors", "design": {"semiconductor": "GaN", "face": "(10-10)", "contact": "Zr3In"}, "name": "Zr₃In on GaN(10-10)", "semiconductor": "GaN", "semiconductor_face": "(10-10)", "contact": "Zr3In", "contact_structure": "relaxed from COD 1539279", "contact_space_group": "Pm-3m", "spin": "none, so any magnetic order is left out", "terminating_element": null, "segregated_element": null, "method": "Periodic cells of alternating semiconductor and contact, each with two interfaces and its own orientation of the contact, which takes the strain. The learned potential PET-MAD chose each cell's endings and arrangement. Our DFT code then relaxed all but the semiconductor's middle in r²SCAN (PAW, 480 eV). A barrier joins r²SCAN's Fermi level to the bulk's HSE06 band edges through the electrostatic potential in that middle, with spin–orbit coupling in the valence edge. It and the interface energy are means of the cell's two interfaces. The interface energy is against the bulk semiconductor and the strained contact, whose strain energy is the learned potential's, at the chemical potentials given, which are in the middle of any range that is left free, and against the pure element for any added atoms. That with no reservoir has each cell at the potentials that favour it least, of those that the two crystals allow. A relaxation has settled once its forces are under 0.12 eV/Å and the next step promises under 0.03 eV, or once they are under 0.35 eV/Å and two steps have gained under 0.03 eV.", "check_against_measurements": {"summary": "This method failed its comparison with measurements on such contacts. Against published electron barriers of 13 contacts on GaN and AlN, it was 1.16 eV off (root mean square), though studies of n-type and p-type layers differ by more than that among themselves. Within one study, the difference between two contacts was 1.00 eV off, which is worse than the 0.42 eV of predicting none. AlGaN₂, BN, most compounds and interface energies are unchecked. That comparison came before the search was made to favour stoichiometric faces, and a rerun of most of its cases was still worse than predicting none. The calculated gaps of GaN and AlN are 3.15 and 5.61 eV, against a measured 3.43 (Liu et al., MRS Proceedings) and 6.02 (Physical Review B 82, 075208, 2010). So these values are this method's, and aren't known to be a real contact's.", "properties": {}}, "notes": ["every interface is clean and at 0 K; the search lets the outer 3 to 4 Å of each crystal mix, which for a reactive metal can take up most or all of the contact, as that may be only 11 Å thick", "the search is short and can miss the lowest arrangement, and the barriers have no image lowering or band bending", "the k-mesh is shifted to leave out the zone's centre, so states at a band's very edge aren't sampled; a negative barrier means that the Fermi level lies in the band, and its size is rough", "VASP supplied the band edges' small steps from the k-mesh to the true extrema, and the spin–orbit shift", "in choosing the cells, any more or less N than a stoichiometric face has was priced at whichever end of the semiconductor's range of chemical potentials favours it least"], "caution": "Some of these results are doubtful; see the notes after them.", "electron_barrier_eV": 0.19, "hole_barrier_eV": 2.96, "hse06_band_gap_eV": 3.15, "interface_energy_J_per_m2": -1.13, "interface_energy_with_no_reservoir_J_per_m2": -0.63, "values_are": "means over the cells", "cells_without_a_result": 0, "barrier_standard_error_eV": 0.57, "barrier_standard_error_is": "from the difference between a cell's two interfaces", "chemical_potentials_against_the_elements_eV": {"Ga": -0.65, "N": -0.65, "Zr": -0.2, "In": -0.61}, "cells": [{"contact_face": "(111)", "contact_strains_percent": [1.0, -5.0], "area_angstrom2": 33.1, "formula": "Ga36In4N37Zr19", "electron_barrier_eV": 0.19, "hole_barrier_eV": 2.96, "interface_energy_J_per_m2": -1.13, "rough_electron_barriers_at_the_semiconductors_upper_and_lower_faces_from_the_field_in_its_middle_eV": [0.76, -0.37], "k_mesh": [6, 6, 1], "largest_force_eV_per_angstrom": 0.116, "relaxation_settled": true, "thickest_mixed_layer_angstrom": 2.6, "contact_atoms": 23, "contact_atoms_over_3.6_angstrom_from_the_semiconductors": 8, "structure_from_the_learned_potential": {"lattice_angstrom": [[3.188, 5.194, 0.0], [-3.188, 5.194, 0.0], [-0.181, -0.695, 40.737]], "species": ["Zr", "Zr", "In", "Zr", "Ga", "Ga", "Zr", "Zr", "N", "Zr", "N", "Zr", "Ga", "N", "N", "Ga", "N", "N", "Ga", "Ga", "Ga", "N", "Ga", "N", "N", "N", "Ga", "Ga", "Ga", "N", "Ga", "N", "Ga", "N", "Ga", "N", "Ga", "N", "Ga", "N", "Ga", "N", "Ga", "N", "Ga", "N", "Ga", "N", "Ga", "N", "Ga", "N", "Ga", "N", "Ga", "N", "Ga", "N", "Ga", "N", "Ga", "Ga", "N", "N", "N", "Ga", "Ga", "N", "Ga", "N", "N", "Ga", "N", "Ga", "Ga", "N", "Zr", "N", "N", "Zr", "Zr", "N", "Ga", "Ga", "Zr", "Zr", "In", "Zr", "In", "Zr", "Zr", "Zr", "In", "Zr", "Zr", "Zr"], "cartesian_positions_angstrom": [[-0.1, 7.108, -16.521], [1.592, 4.518, -16.45], [-1.666, 4.6, -16.403], [-0.137, 1.963, -16.109], [1.091, 8.11, -14.26], [1.591, 2.833, -14.035], [0.286, 5.395, -13.921], [-2.914, 5.415, -13.217], [1.75, 6.132, -12.066], [-0.492, 3.077, -12.054], [-1.072, 5.268, -12.022], [-0.24, 7.277, -11.724], [1.647, 5.188, -10.283], [1.556, 3.186, -10.237], [-1.658, 3.142, -10.107], [-1.58, 5.075, -10.083], [0.028, 5.83, -9.285], [0.017, 0.574, -9.25], [0.016, 2.524, -9.17], [-0.02, 7.787, -9.049], [0.016, 5.176, -7.374], [0.001, 3.217, -7.382], [-0.001, 10.385, -7.349], [-0.014, 8.437, -7.3], [-1.583, 5.823, -6.47], [1.594, 5.832, -6.463], [1.604, 7.784, -6.411], [-1.61, 7.776, -6.401], [1.594, 5.196, -4.586], [1.589, 3.24, -4.604], [-1.592, 5.194, -4.589], [-1.592, 3.24, -4.608], [0.0, 2.599, -3.682], [0.0, 0.642, -3.682], [0.0, 7.792, -3.682], [0.0, 5.836, -3.682], [0.0, 0.002, -1.841], [0.0, 8.433, -1.841], [0.0, 5.196, -1.841], [0.0, 3.239, -1.841], [1.594, 2.599, -0.92], [-1.594, 5.836, -0.92], [-1.594, 2.599, -0.92], [1.594, 5.836, -0.92], [-1.594, 5.196, 0.92], [-1.594, 3.239, 0.92], [1.594, 5.196, 0.92], [1.594, 3.239, 0.92], [0.0, 7.792, 1.841], [0.0, 5.836, 1.841], [0.0, 2.599, 1.841], [0.0, 0.642, 1.841], [0.0, 5.196, 3.682], [0.0, 3.239, 3.682], [0.0, 0.002, 3.682], [0.0, 8.433, 3.682], [-1.592, 2.603, 4.59], [1.598, 5.84, 4.596], [1.596, 2.596, 4.592], [-1.602, 5.835, 4.61], [1.606, 5.189, 6.409], [-1.619, 5.201, 6.44], [-1.578, 3.246, 6.443], [1.598, 3.232, 6.448], [0.008, 5.86, 7.294], [0.004, 2.566, 7.341], [0.022, 7.823, 7.35], [-0.032, 0.621, 7.412], [0.03, 5.163, 9.042], [0.033, 3.208, 9.207], [0.042, 8.468, 9.214], [3.112, 5.216, 9.306], [-1.559, 5.802, 10.012], [-1.532, 7.754, 10.026], [1.616, 7.833, 10.192], [1.43, 5.848, 10.281], [-0.404, 5.565, 11.768], [-1.08, 7.643, 11.94], [-1.212, 3.54, 11.953], [0.334, 2.599, 13.092], [0.205, 8.631, 13.309], [1.357, 4.171, 13.892], [1.286, 6.175, 14.256], [-1.477, 5.8, 14.49], [1.315, 4.042, 16.04], [-0.204, 1.448, 16.504], [-1.852, 4.002, 16.499], [-0.217, 6.697, 16.7], [1.307, 2.258, 19.117], [2.898, 4.858, 19.032], [-0.29, 4.842, 19.09], [1.344, 7.451, 19.196], [1.334, 5.632, 21.724], [-0.262, 3.028, 21.784], [-0.267, 8.233, 21.685], [-1.905, 5.621, 21.728]]}, "structure_relaxed_in_r2scan": {"lattice_angstrom": [[3.188, 5.194, 0.0], [-3.188, 5.194, 0.0], [-0.383, -0.776, 40.667]], "species": ["Zr", "Zr", "In", "Zr", "Ga", "Ga", "Zr", "Zr", "N", "Zr", "N", "Zr", "Ga", "N", "N", "Ga", "N", "N", "Ga", "Ga", "Ga", "N", "Ga", "N", "N", "N", "Ga", "Ga", "Ga", "N", "Ga", "N", "Ga", "N", "Ga", "N", "Ga", "N", "Ga", "N", "Ga", "N", "Ga", "N", "Ga", "N", "Ga", "N", "Ga", "N", "Ga", "N", "Ga", "N", "Ga", "N", "Ga", "N", "Ga", "N", "Ga", "Ga", "N", "N", "N", "Ga", "Ga", "N", "Ga", "N", "N", "Ga", "N", "Ga", "Ga", "N", "Zr", "N", "N", "Zr", "Zr", "N", "Ga", "Ga", "Zr", "Zr", "In", "Zr", "In", "Zr", "Zr", "Zr", "In", "Zr", "Zr", "Zr"], "cartesian_positions_angstrom": [[-0.197, 7.118, -16.599], [1.532, 4.503, -16.404], [-1.73, 4.612, -16.392], [-0.268, 1.935, -16.077], [0.928, 8.151, -14.294], [1.511, 2.813, -14.041], [0.283, 5.458, -13.936], [-2.956, 5.439, -13.229], [1.731, 6.126, -12.029], [-0.619, 3.063, -12.12], [-1.091, 5.268, -12.038], [-0.307, 7.29, -11.743], [1.642, 5.204, -10.285], [1.578, 3.211, -10.194], [-1.633, 3.154, -10.068], [-1.573, 5.08, -10.11], [0.024, 5.84, -9.253], [0.029, 0.593, -9.238], [0.02, 2.545, -9.188], [-0.018, 7.808, -9.07], [0.019, 5.187, -7.389], [0.01, 3.227, -7.364], [0.007, 10.395, -7.369], [-0.005, 8.444, -7.292], [-1.579, 5.829, -6.457], [1.601, 5.837, -6.455], [1.609, 7.791, -6.422], [-1.603, 7.784, -6.41], [1.594, 5.198, -4.598], [1.591, 3.242, -4.594], [-1.592, 5.195, -4.599], [-1.591, 3.24, -4.6], [0.0, 2.599, -3.682], [0.0, 0.642, -3.682], [0.0, 7.792, -3.682], [0.0, 5.836, -3.682], [0.0, 0.002, -1.841], [0.0, 8.433, -1.841], [0.0, 5.196, -1.841], [0.0, 3.239, -1.841], [1.594, 2.599, -0.92], [-1.594, 5.836, -0.92], [-1.594, 2.599, -0.92], [1.594, 5.836, -0.92], [-1.594, 5.196, 0.92], [-1.594, 3.239, 0.92], [1.594, 5.196, 0.92], [1.594, 3.239, 0.92], [0.0, 7.792, 1.841], [0.0, 5.836, 1.841], [0.0, 2.599, 1.841], [0.0, 0.642, 1.841], [0.0, 5.196, 3.682], [0.0, 3.239, 3.682], [0.0, 0.002, 3.682], [0.0, 8.433, 3.682], [-1.59, 2.603, 4.602], [1.6, 5.841, 4.584], [1.597, 2.596, 4.603], [-1.598, 5.835, 4.599], [1.627, 5.196, 6.421], [-1.593, 5.207, 6.454], [-1.558, 3.252, 6.435], [1.62, 3.239, 6.436], [0.034, 5.862, 7.294], [0.026, 2.578, 7.354], [0.042, 7.824, 7.354], [-0.003, 0.634, 7.395], [0.075, 5.181, 9.083], [0.072, 3.222, 9.196], [0.057, 8.482, 9.19], [3.155, 5.232, 9.319], [-1.51, 5.793, 10.006], [-1.5, 7.724, 10.011], [1.632, 7.857, 10.167], [1.497, 5.884, 10.258], [-0.401, 5.578, 11.899], [-1.138, 7.63, 11.929], [-1.324, 3.6, 11.923], [0.21, 2.62, 12.998], [0.085, 8.717, 13.223], [1.14, 4.335, 13.651], [1.202, 6.305, 14.244], [-1.691, 5.931, 14.484], [1.148, 4.042, 15.821], [-0.346, 1.489, 16.507], [-2.011, 4.006, 16.387], [-0.332, 6.682, 16.695], [1.118, 2.226, 19.099], [2.655, 4.832, 18.879], [-0.502, 4.8, 18.998], [1.135, 7.459, 19.228], [1.158, 5.517, 21.659], [-0.414, 2.892, 21.821], [-0.417, 8.143, 21.637], [-2.038, 5.49, 21.578]]}}], "notes_on_the_results": {"notes": ["in cell 1 one or more of the contact's atoms have at least four N neighbours, as in their nitride, which the mixed layer's thickness can miss; the barrier is that of this reacted interface", "at electron barriers under 0.29 eV the Fermi level is inside r²SCAN's own conduction band, whose electrons may hold the barrier up", "in its cell the two crystals have mixed, so the interface isn't abrupt: the barrier there is that of the mixed layer found, and not of the contact's own crystal and face, and the interface energy includes the heat of that reaction, as far as this thin cell and short search let it go", "the search could add or remove atoms at the chemical potentials given, as if from a reservoir, and the interface energy includes what that gained; had the two crystals been their only source, with pure elements left over, the same cells would give −0.63 J/m², or less if those elements reacted in turn"]}, "run_times": ["structure search with the learned potential PET-MAD (96 atoms): 796 s on 16 vCPUs (AMD EPYC).", "r²SCAN relaxation in our DFT code (96 atoms): 722 s on 16 vCPUs (AMD EPYC).", "r²SCAN single point in our DFT code (96 atoms): 954 s on 16 vCPUs (Intel Xeon)."]}